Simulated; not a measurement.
{"material": "amorphous Ga₀.₇Al₀.₃O₁.₀₉N₀.₂₇ on GaN", "family": "amorphous insulators on GaN and silicon carbide", "design": {"channel": "GaN", "host": "Ga", "guest": "Al", "share": 0.3, "nitrogen": 0.2}, "what": "one periodic stack of amorphous Ga₀.₇Al₀.₃O₁.₀₉N₀.₂₇ and GaN(0001), with two interfaces", "formula": "Al17Ga160H18N137O69", "method": "Quenched from the melt with the learned potential PET-MAD, and partly relaxed in r²SCAN with the channel's inner planes held. The barriers use this stack's line-up, HSE06 edges for the channel, and dielectric-dependent PBE0 edges for the vibrating glass. The channel is two mirrored halves, whose backs are capped with hydrogen and face each other across a gap.", "check_against_measurements": {"summary": "Barriers for holes were compared with 18 photoemission values from three groups, mostly of simple oxides on GaN. A change of insulator within one group's values was 0.63 eV off, against 1.03 eV for predicting no change, but among the metal oxides alone it was hardly better than predicting no change. Barriers for electrons failed the same check (1.6 eV off, no better than no change), and oxynitrides, the interface's own dipole and the other properties are unchecked.", "properties": {"barrier for holes": {"bar": "missed, with an error in a change of 0.63 eV, where 0.5 was allowed and predicting no change gives 1.03", "least_change_taken_as_resolved": "0.65 eV"}}, "failed": {"barrier for electrons": "an error in a change of 1.63 eV, against a bar of 0.50 and 1.60 for predicting no change"}}, "known_limit": "Against 12 measured cases on GaN and SiC, ten of this method's conduction edges were within about 0.8 eV, as often high as low. MgO's was about 3 eV too low, and that of an oxide of Al and Ti 1.5 eV too high. So a change in the barrier for electrons between insulators was no better than predicting none.", "caveats": ["By our own rule, a cell is partly crystallised if its cations' strongest Bragg peak is over half a perfect crystal's. Glassy ones have 0.15 to 0.4 of it, and some lie between.", "The hybrid's gaps of these glasses can miss those of real films by about 2 eV either way. Silica's is 9.9 eV against a measured 8.9 (Afanas'ev and Stesmans, 2000), and MgO's barriers on GaN are 2.3 eV for holes and 0.1 for electrons, against a measured 1.2 and 2.8 (Supardan and colleagues, 2019)."], "against_photoemission": "This very pair wasn't compared. In the check's Ga₂O₃ on GaN, the insulator's conduction edge over the channel's valence edge is 0.38 eV below one group's measured value, and the barrier for holes is within 0.1 eV of one group's measured value. Nitrogen moves the valence edge, and this design may miss by another amount.", "quench_ps": 13.8, "partly_crystallised": false, "strongest_bragg_peak_of_the_cations": 0.332, "barriers_ev": {"electrons": 0.752, "holes": 0.434}, "r2scan_gap_at_one_k_point_ev": 1.375, "largest_force_left_ev_angstrom": 0.08, "structure_from_learned_potential": {"lattice_angstrom": [[9.567, 5.524, 0.0], [-9.567, 5.524, 0.0], [0.0, 0.0, 47.507]], "sites_fractional": [["Ga", 0.0004, 0.4999, 0.5903], ["Ga", 0.1728, 0.8356, 0.5908], ["Ga", 0.0011, 0.9985, 0.5918], ["Ga", 0.1682, 0.337, 0.592], ["Ga", 0.3394, 0.6717, 0.5902], ["Ga", 0.3351, 0.1713, 0.5905], ["Ga", 0.5013, 0.5088, 0.5916], ["Ga", 0.6736, 0.8433, 0.5866], ["Ga", 0.5014, 0.0078, 0.5908], ["Ga", 0.6642, 0.338, 0.5913], ["Ga", 0.8324, 0.6663, 0.5887], ["Ga", 0.8345, 0.1687, 0.5914], ["N", 0.1688, 0.6666, 0.5775], ["N", 0.3353, 0.0046, 0.5767], ["N", 0.1665, 0.1675, 0.5782], ["N", 0.3349, 0.5038, 0.5768], ["N", 0.503, 0.8423, 0.5765], ["N", 0.4988, 0.3394, 0.5773], ["N", 0.6689, 0.6717, 0.5762], ["N", 0.8432, 0.0096, 0.5764], ["N", 0.6691, 0.1721, 0.5784], ["N", 0.833, 0.4982, 0.5766], ["N", 0.0025, 0.8332, 0.5773], ["N", 0.9987, 0.3336, 0.5775], ["Ga", 0.167, 0.6665, 0.5361], ["Ga", 0.3335, 0.0006, 0.5358], ["Ga", 0.1666, 0.1669, 0.5367], ["Ga", 0.3336, 0.5002, 0.5361], ["Ga", 0.4995, 0.8345, 0.5355], ["Ga", 0.4996, 0.3342, 0.5362], ["Ga", 0.6664, 0.6662, 0.5354], ["Ga", 0.836, 0.0023, 0.5355], ["Ga", 0.6672, 0.1675, 0.5365], ["Ga", 0.8332, 0.4991, 0.5358], ["Ga", 0.0006, 0.8337, 0.5361], ["Ga", 0.0001, 0.3332, 0.5363], ["N", 0.0, 0.5, 0.5225], ["N", 0.1667, 0.8333, 0.5225], ["N", 0.0, 0.0, 0.5225], ["N", 0.1667, 0.3333, 0.5225], ["N", 0.3333, 0.6667, 0.5225], ["N", 0.3333, 0.1667, 0.5225], ["N", 0.5, 0.5, 0.5225], ["N", 0.6667, 0.8333, 0.5225], ["N", 0.5, 0.0, 0.5225], ["N", 0.6667, 0.3333, 0.5225], ["N", 0.8333, 0.6667, 0.5225], ["N", 0.8333, 0.1667, 0.5225], ["Ga", 0.0, 0.5, 0.4813], ["Ga", 0.1667, 0.8333, 0.4813], ["Ga", 0.0, 0.0, 0.4813], ["Ga", 0.1667, 0.3333, 0.4813], ["Ga", 0.3333, 0.6667, 0.4813], ["Ga", 0.3333, 0.1667, 0.4813], ["Ga", 0.5, 0.5, 0.4813], ["Ga", 0.6667, 0.8333, 0.4813], ["Ga", 0.5, 0.0, 0.4813], ["Ga", 0.6667, 0.3333, 0.4813], ["Ga", 0.8333, 0.6667, 0.4813], ["Ga", 0.8333, 0.1667, 0.4813], ["N", 0.1667, 0.6667, 0.4678], ["N", 0.3333, 1.0, 0.4678], ["N", 0.1667, 0.1667, 0.4678], ["N", 0.3333, 0.5, 0.4678], ["N", 0.5, 0.8333, 0.4678], ["N", 0.5, 0.3333, 0.4678], ["N", 0.6667, 0.6667, 0.4678], ["N", 0.8333, 1.0, 0.4678], ["N", 0.6667, 0.1667, 0.4678], ["N", 0.8333, 0.5, 0.4678], ["N", 0.0, 0.8333, 0.4678], ["N", 1.0, 0.3333, 0.4678], ["Ga", 0.1667, 0.6667, 0.4266], ["Ga", 0.3333, 1.0, 0.4266], ["Ga", 0.1667, 0.1667, 0.4266], ["Ga", 0.3333, 0.5, 0.4266], ["Ga", 0.5, 0.8333, 0.4266], ["Ga", 0.5, 0.3333, 0.4266], ["Ga", 0.6667, 0.6667, 0.4266], ["Ga", 0.8333, 1.0, 0.4266], ["Ga", 0.6667, 0.1667, 0.4266], ["Ga", 0.8333, 0.5, 0.4266], ["Ga", 0.0, 0.8333, 0.4266], ["Ga", 1.0, 0.3333, 0.4266], ["N", 0.0, 0.5, 0.4131], ["N", 0.1667, 0.8333, 0.4131], ["N", 0.0, 0.0, 0.4131], ["N", 0.1667, 0.3333, 0.4131], ["N", 0.3333, 0.6667, 0.4131], ["N", 0.3333, 0.1667, 0.4131], ["N", 0.5, 0.5, 0.4131], ["N", 0.6667, 0.8333, 0.4131], ["N", 0.5, 0.0, 0.4131], ["N", 0.6667, 0.3333, 0.4131], ["N", 0.8333, 0.6667, 0.4131], ["N", 0.8333, 0.1667, 0.4131], ["Ga", 0.0, 0.5, 0.3719], ["Ga", 0.1667, 0.8333, 0.3719], ["Ga", 0.0, 0.0, 0.3719], ["Ga", 0.1667, 0.3333, 0.3719], ["Ga", 0.3333, 0.6667, 0.3719], ["Ga", 0.3333, 0.1667, 0.3719], ["Ga", 0.5, 0.5, 0.3719], ["Ga", 0.6667, 0.8333, 0.3719], ["Ga", 0.5, 0.0, 0.3719], ["Ga", 0.6667, 0.3333, 0.3719], ["Ga", 0.8333, 0.6667, 0.3719], ["Ga", 0.8333, 0.1667, 0.3719], ["N", 0.1667, 0.6667, 0.3585], ["N", 0.3333, 1.0, 0.3585], ["N", 0.1667, 0.1667, 0.3585], ["N", 0.3333, 0.5, 0.3585], ["N", 0.5, 0.8333, 0.3585], ["N", 0.5, 0.3333, 0.3585], ["N", 0.6667, 0.6667, 0.3585], ["N", 0.8333, 1.0, 0.3585], ["N", 0.6667, 0.1667, 0.3585], ["N", 0.8333, 0.5, 0.3585], ["N", 0.0, 0.8333, 0.3585], ["N", 1.0, 0.3333, 0.3585], ["H", 0.3333, 1.0, 0.337], ["H", 0.1667, 0.1667, 0.337], ["H", 0.3333, 0.5, 0.337], ["H", 0.5, 0.8333, 0.337], ["H", 0.6667, 0.6667, 0.337], ["H", 0.6667, 0.1667, 0.337], ["H", 0.8333, 0.5, 0.337], ["H", 0.0, 0.8333, 0.337], ["H", 1.0, 0.3333, 0.337], ["Ga", 0.0024, 0.4934, 0.0001], ["Ga", 0.1757, 0.8284, 0.0013], ["Ga", 0.0038, 0.9998, 0.0014], ["Ga", 0.169, 0.3335, 0.9997], ["Ga", 0.3283, 0.6551, 0.0031], ["Ga", 0.3307, 0.1615, 0.9986], ["Ga", 0.501, 0.5002, 0.997], ["Ga", 0.6636, 0.8301, 0.9997], ["Ga", 0.4988, 0.0006, 0.9985], ["Ga", 0.665, 0.3338, 0.0001], ["Ga", 0.8422, 0.6675, 0.0021], ["Ga", 0.8313, 0.1667, 0.0031], ["N", 0.1621, 0.6595, 0.0152], ["N", 0.3354, 0.0005, 0.0138], ["N", 0.1695, 0.1667, 0.0139], ["N", 0.3388, 0.4922, 0.0147], ["N", 0.4973, 0.8314, 0.0123], ["N", 0.4972, 0.3329, 0.0119], ["N", 0.6691, 0.6645, 0.0118], ["N", 0.8308, 0.9964, 0.0133], ["N", 0.663, 0.166, 0.0142], ["N", 0.8347, 0.4964, 0.0137], ["N", 0.0081, 0.8335, 0.0143], ["N", 0.0024, 0.3303, 0.0144], ["Ga", 0.1653, 0.6657, 0.0555], ["Ga", 0.334, 0.0009, 0.0546], ["Ga", 0.1678, 0.1673, 0.0545], ["Ga", 0.3342, 0.4978, 0.0551], ["Ga", 0.4999, 0.8341, 0.0542], ["Ga", 0.499, 0.3335, 0.0537], ["Ga", 0.666, 0.6656, 0.0541], ["Ga", 0.8331, 0.9992, 0.0548], ["Ga", 0.6654, 0.1665, 0.0549], ["Ga", 0.8337, 0.4989, 0.0547], ["Ga", 0.0017, 0.8337, 0.0551], ["Ga", 0.0013, 0.3337, 0.0551], ["N", 0.0, 0.5, 0.0681], ["N", 0.1667, 0.8333, 0.0681], ["N", 0.0, 0.0, 0.0681], ["N", 0.1667, 0.3333, 0.0681], ["N", 0.3333, 0.6667, 0.0681], ["N", 0.3333, 0.1667, 0.0681], ["N", 0.5, 0.5, 0.0681], ["N", 0.6667, 0.8333, 0.0681], ["N", 0.5, 0.0, 0.0681], ["N", 0.6667, 0.3333, 0.0681], ["N", 0.8333, 0.6667, 0.0681], ["N", 0.8333, 0.1667, 0.0681], ["Ga", 0.0, 0.5, 0.1093], ["Ga", 0.1667, 0.8333, 0.1093], ["Ga", 0.0, 0.0, 0.1093], ["Ga", 0.1667, 0.3333, 0.1093], ["Ga", 0.3333, 0.6667, 0.1093], ["Ga", 0.3333, 0.1667, 0.1093], ["Ga", 0.5, 0.5, 0.1093], ["Ga", 0.6667, 0.8333, 0.1093], ["Ga", 0.5, 0.0, 0.1093], ["Ga", 0.6667, 0.3333, 0.1093], ["Ga", 0.8333, 0.6667, 0.1093], ["Ga", 0.8333, 0.1667, 0.1093], ["N", 0.1667, 0.6667, 0.1228], ["N", 0.3333, 1.0, 0.1228], ["N", 0.1667, 0.1667, 0.1228], ["N", 0.3333, 0.5, 0.1228], ["N", 0.5, 0.8333, 0.1228], ["N", 0.5, 0.3333, 0.1228], ["N", 0.6667, 0.6667, 0.1228], ["N", 0.8333, 1.0, 0.1228], ["N", 0.6667, 0.1667, 0.1228], ["N", 0.8333, 0.5, 0.1228], ["N", 0.0, 0.8333, 0.1228], ["N", 1.0, 0.3333, 0.1228], ["Ga", 0.1667, 0.6667, 0.164], ["Ga", 0.3333, 1.0, 0.164], ["Ga", 0.1667, 0.1667, 0.164], ["Ga", 0.3333, 0.5, 0.164], ["Ga", 0.5, 0.8333, 0.164], ["Ga", 0.5, 0.3333, 0.164], ["Ga", 0.6667, 0.6667, 0.164], ["Ga", 0.8333, 1.0, 0.164], ["Ga", 0.6667, 0.1667, 0.164], ["Ga", 0.8333, 0.5, 0.164], ["Ga", 0.0, 0.8333, 0.164], ["Ga", 1.0, 0.3333, 0.164], ["N", 0.0, 0.5, 0.1775], ["N", 0.1667, 0.8333, 0.1775], ["N", 0.0, 0.0, 0.1775], ["N", 0.1667, 0.3333, 0.1775], ["N", 0.3333, 0.6667, 0.1775], ["N", 0.3333, 0.1667, 0.1775], ["N", 0.5, 0.5, 0.1775], ["N", 0.6667, 0.8333, 0.1775], ["N", 0.5, 0.0, 0.1775], ["N", 0.6667, 0.3333, 0.1775], ["N", 0.8333, 0.6667, 0.1775], ["N", 0.8333, 0.1667, 0.1775], ["Ga", 0.0, 0.5, 0.2187], ["Ga", 0.1667, 0.8333, 0.2187], ["Ga", 0.0, 0.0, 0.2187], ["Ga", 0.1667, 0.3333, 0.2187], ["Ga", 0.3333, 0.6667, 0.2187], ["Ga", 0.3333, 0.1667, 0.2187], ["Ga", 0.5, 0.5, 0.2187], ["Ga", 0.6667, 0.8333, 0.2187], ["Ga", 0.5, 0.0, 0.2187], ["Ga", 0.6667, 0.3333, 0.2187], ["Ga", 0.8333, 0.6667, 0.2187], ["Ga", 0.8333, 0.1667, 0.2187], ["N", 0.1667, 0.6667, 0.2322], ["N", 0.3333, 1.0, 0.2322], ["N", 0.1667, 0.1667, 0.2322], ["N", 0.3333, 0.5, 0.2322], ["N", 0.5, 0.8333, 0.2322], ["N", 0.5, 0.3333, 0.2322], ["N", 0.6667, 0.6667, 0.2322], ["N", 0.8333, 1.0, 0.2322], ["N", 0.6667, 0.1667, 0.2322], ["N", 0.8333, 0.5, 0.2322], ["N", 0.0, 0.8333, 0.2322], ["N", 1.0, 0.3333, 0.2322], ["H", 0.3333, 1.0, 0.2536], ["H", 0.1667, 0.1667, 0.2536], ["H", 0.3333, 0.5, 0.2536], ["H", 0.5, 0.8333, 0.2536], ["H", 0.6667, 0.6667, 0.2536], ["H", 0.6667, 0.1667, 0.2536], ["H", 0.8333, 0.5, 0.2536], ["H", 0.0, 0.8333, 0.2536], ["H", 1.0, 0.3333, 0.2536], ["Al", 0.9781, 0.8293, 0.9437], ["O", 0.1489, 0.9958, 0.6798], ["N", 0.3461, 0.45, 0.8716], ["O", 0.8402, 0.8131, 0.923], ["O", 0.3866, 0.7044, 0.6289], ["Ga", 0.8325, 0.9549, 0.944], ["N", 0.3416, 0.551, 0.6821], ["O", 0.0176, 0.9747, 0.6311], ["N", 0.9364, 0.4269, 0.7687], ["O", 0.4994, 0.3777, 0.7893], ["Ga", 0.0475, 0.7174, 0.8953], ["Al", 0.8127, 0.3651, 0.7358], ["Ga", 0.026, 0.3286, 0.7854], ["O", 0.481, 0.5056, 0.7417], ["O", 0.6005, 0.4333, 0.8636], ["N", 0.1602, 0.3561, 0.6306], ["O", 0.8403, 0.1734, 0.6327], ["O", 0.457, 0.6721, 0.7883], ["Ga", 0.3176, 0.9822, 0.9401], ["O", 0.3842, 0.2277, 0.84], ["Ga", 0.8082, 0.8081, 0.885], ["N", 0.0348, 0.6989, 0.8127], ["O", 0.1711, 0.6667, 0.9147], ["O", 0.6605, 0.825, 0.9596], ["Ga", 0.7042, 0.8258, 0.701], ["O", 0.6219, 0.3376, 0.6299], ["O", 0.7881, 0.7291, 0.7194], ["Ga", 0.8416, 0.4995, 0.9477], ["O", 0.4928, 0.0478, 0.7367], ["O", 0.2024, 0.5915, 0.7225], ["Al", 0.4856, 0.1866, 0.7201], ["Ga", 0.3688, 0.8505, 0.6473], ["O", 0.8132, 0.0381, 0.7427], ["Ga", 0.1708, 0.4369, 0.6997], ["Ga", 0.6392, 0.0229, 0.7324], ["N", 0.665, 0.346, 0.959], ["Ga", 0.9153, 0.7708, 0.7477], ["N", 0.9043, 0.7238, 0.8681], ["O", 0.464, 0.2508, 0.9053], ["Ga", 0.2208, 0.82, 0.7968], ["O", 0.1112, 0.0021, 0.835], ["Ga", 0.4054, 0.3188, 0.875], ["O", 0.1776, 0.7376, 0.8673], ["O", 0.9402, 0.1401, 0.7997], ["O", 0.9778, 0.4578, 0.9607], ["Ga", 0.1964, 0.398, 0.8487], ["Al", 0.0019, 0.1573, 0.8916], ["Ga", 0.1923, 0.003, 0.7517], ["Al", 0.0884, 0.6188, 0.7438], ["N", 0.9703, 0.7332, 0.6761], ["O", 0.8797, 0.5339, 0.9101], ["O", 0.4785, 0.1696, 0.6836], ["Ga", 0.5437, 0.677, 0.9329], ["O", 0.5866, 0.6301, 0.8328], ["Al", 0.5678, 0.7315, 0.6451], ["O", 0.7077, 0.7944, 0.7734], ["O", 0.7999, 0.6016, 0.7668], ["Ga", 0.5071, 0.9365, 0.8405], ["N", 0.8481, 0.0021, 0.6829], ["O", 0.1164, 0.8713, 0.9213], ["Ga", 0.8861, 0.5374, 0.7925], ["N", 0.1839, 0.8331, 0.6312], ["Ga", 0.6078, 0.4621, 0.7591], ["N", 0.1604, 0.5004, 0.8225], ["Ga", 0.5383, 0.6925, 0.7529], ["Ga", 0.973, 0.8127, 0.8315], ["O", 0.6997, 0.8763, 0.6245], ["Ga", 0.9626, 0.0568, 0.8346], ["Ga", 0.532, 0.1317, 0.8911], ["O", 0.89, 0.105, 0.9224], ["O", 0.0129, 0.3392, 0.9047], ["O", 0.5129, 0.043, 0.9597], ["O", 0.2978, 0.8184, 0.6844], ["Al", 0.633, 0.7696, 0.8083], ["O", 0.7828, 0.2122, 0.7177], ["Ga", 0.9271, 0.8872, 0.6669], ["Al", 0.9977, 0.339, 0.6445], ["O", 0.0472, 0.2257, 0.8556], ["O", 0.3418, 0.9287, 0.8265], ["N", 0.515, 0.5431, 0.6315], ["Ga", 0.0028, 0.6666, 0.6422], ["Ga", 0.143, 0.8377, 0.6964], ["O", 0.9996, 0.3327, 0.6813], ["Ga", 0.4919, 0.3241, 0.9429], ["O", 0.1267, 0.2856, 0.9616], ["N", 0.0027, 0.9856, 0.9623], ["Ga", 0.8216, 0.5991, 0.6977], ["N", 0.2114, 0.3918, 0.7753], ["Al", 0.2607, 0.6851, 0.9454], ["O", 0.6156, 0.6938, 0.8956], ["Al", 0.2758, 0.5664, 0.7899], ["Ga", 0.4898, 0.6332, 0.865], ["Ga", 0.8621, 0.9822, 0.7757], ["O", 0.7072, 0.2241, 0.911], ["O", 0.2532, 0.9999, 0.7873], ["O", 0.6369, 0.3401, 0.7368], ["O", 0.7048, 0.735, 0.6676], ["Ga", 0.2839, 0.3322, 0.747], ["O", 0.3908, 0.9585, 0.9059], ["Ga", 0.9272, 0.1658, 0.7081], ["Al", 0.6587, 0.5103, 0.6454], ["O", 0.8516, 0.8748, 0.8173], ["Al", 0.3267, 0.7733, 0.8928], ["O", 0.9194, 0.535, 0.7211], ["O", 0.2474, 0.8239, 0.9646], ["O", 0.3239, 0.1825, 0.7377], ["O", 0.332, 0.1491, 0.6305], ["Al", 0.2876, 0.0633, 0.8239], ["N", 0.3256, 0.1546, 0.9571], ["O", 0.2699, 0.5762, 0.9691], ["O", 0.2191, 0.6828, 0.7744], ["O", 0.4382, 0.7739, 0.8653], ["O", 0.9897, 0.4934, 0.6309], ["O", 0.6251, 0.9149, 0.8188], ["Al", 0.7368, 0.0052, 0.6514], ["O", 0.4139, 0.7301, 0.9241], ["O", 0.0033, 0.9541, 0.7611], ["N", 0.5492, 0.8114, 0.7229], ["Ga", 0.8764, 0.3742, 0.8939], ["O", 0.4964, 0.0307, 0.6309], ["O", 0.7515, 0.4892, 0.8197], ["O", 0.8978, 0.6729, 0.964], ["O", 0.9134, 0.4604, 0.8594], ["Al", 0.182, 0.9991, 0.6436], ["Al", 0.4949, 0.1822, 0.6478], ["O", 0.6767, 0.4687, 0.6794], ["O", 0.8232, 0.629, 0.627], ["O", 0.1573, 0.1761, 0.906], ["Ga", 0.5569, 0.4307, 0.8244], ["Ga", 0.0868, 0.5997, 0.8405], ["O", 0.1217, 0.2748, 0.7209], ["Ga", 0.156, 0.1473, 0.9433], ["O", 0.8857, 0.9897, 0.8721], ["O", 0.5822, 0.1046, 0.8578], ["Ga", 0.9828, 0.2931, 0.9433], ["Ga", 0.3286, 0.4798, 0.6464], ["O", 0.8114, 0.1783, 0.9644], ["O", 0.5602, 0.8766, 0.6651], ["Ga", 0.3751, 0.7162, 0.7014], ["Al", 0.6714, 0.185, 0.9477], ["O", 0.509, 0.5056, 0.9543], ["Ga", 0.7894, 0.5328, 0.8578], ["N", 0.1067, 0.8087, 0.7367]]}, "structure_after_r2scan": {"lattice_angstrom": [[9.567, 5.524, 0.0], [-9.567, 5.524, 0.0], [0.0, 0.0, 47.507]], "sites_fractional": [["Ga", 0.9997, 0.5008, 0.5906], ["Ga", 0.1724, 0.8361, 0.5909], ["Ga", 0.0024, 0.9997, 0.5922], ["Ga", 0.1665, 0.3367, 0.5919], ["Ga", 0.3386, 0.6722, 0.5902], ["Ga", 0.3359, 0.1723, 0.5902], ["Ga", 0.4984, 0.5059, 0.5911], ["Ga", 0.6731, 0.8418, 0.5868], ["Ga", 0.5013, 0.009, 0.5909], ["Ga", 0.6644, 0.3405, 0.5921], ["Ga", 0.8308, 0.667, 0.5891], ["Ga", 0.8333, 0.1684, 0.5912], ["N", 0.1683, 0.6672, 0.5776], ["N", 0.3349, 0.0047, 0.5766], ["N", 0.1668, 0.1681, 0.578], ["N", 0.3325, 0.5039, 0.5766], ["N", 0.5034, 0.8431, 0.5766], ["N", 0.499, 0.3389, 0.5768], ["N", 0.6674, 0.6707, 0.576], ["N", 0.8431, 0.0091, 0.5767], ["N", 0.6689, 0.1735, 0.5784], ["N", 0.8331, 0.4999, 0.5769], ["N", 0.0018, 0.8338, 0.5775], ["N", 0.9973, 0.3342, 0.5774], ["Ga", 0.1669, 0.6665, 0.5363], ["Ga", 0.3335, 0.0006, 0.5359], ["Ga", 0.1666, 0.1669, 0.5367], ["Ga", 0.3332, 0.5002, 0.5361], ["Ga", 0.4996, 0.8347, 0.5357], ["Ga", 0.4998, 0.3342, 0.5361], ["Ga", 0.6663, 0.6661, 0.5355], ["Ga", 0.8362, 0.0024, 0.5357], ["Ga", 0.6671, 0.1679, 0.5366], ["Ga", 0.833, 0.4992, 0.536], ["Ga", 0.0004, 0.8337, 0.5363], ["Ga", 0.9999, 0.3334, 0.5364], ["N", 0.0, 0.5, 0.5225], ["N", 0.1667, 0.8333, 0.5225], ["N", 0.0, 0.0, 0.5225], ["N", 0.1667, 0.3333, 0.5225], ["N", 0.3333, 0.6667, 0.5225], ["N", 0.3333, 0.1667, 0.5225], ["N", 0.5, 0.5, 0.5225], ["N", 0.6667, 0.8333, 0.5225], ["N", 0.5, 0.0, 0.5225], ["N", 0.6667, 0.3333, 0.5225], ["N", 0.8333, 0.6667, 0.5225], ["N", 0.8333, 0.1667, 0.5225], ["Ga", 0.0, 0.5, 0.4813], ["Ga", 0.1667, 0.8333, 0.4813], ["Ga", 0.0, 0.0, 0.4813], ["Ga", 0.1667, 0.3333, 0.4813], ["Ga", 0.3333, 0.6667, 0.4813], ["Ga", 0.3333, 0.1667, 0.4813], ["Ga", 0.5, 0.5, 0.4813], ["Ga", 0.6667, 0.8333, 0.4813], ["Ga", 0.5, 0.0, 0.4813], ["Ga", 0.6667, 0.3333, 0.4813], ["Ga", 0.8333, 0.6667, 0.4813], ["Ga", 0.8333, 0.1667, 0.4813], ["N", 0.1667, 0.6667, 0.4678], ["N", 0.3333, 1.0, 0.4678], ["N", 0.1667, 0.1667, 0.4678], ["N", 0.3333, 0.5, 0.4678], ["N", 0.5, 0.8333, 0.4678], ["N", 0.5, 0.3333, 0.4678], ["N", 0.6667, 0.6667, 0.4678], ["N", 0.8333, 1.0, 0.4678], ["N", 0.6667, 0.1667, 0.4678], ["N", 0.8333, 0.5, 0.4678], ["N", 0.0, 0.8333, 0.4678], ["N", 1.0, 0.3333, 0.4678], ["Ga", 0.1667, 0.6667, 0.4266], ["Ga", 0.3333, 1.0, 0.4266], ["Ga", 0.1667, 0.1667, 0.4266], ["Ga", 0.3333, 0.5, 0.4266], ["Ga", 0.5, 0.8333, 0.4266], ["Ga", 0.5, 0.3333, 0.4266], ["Ga", 0.6667, 0.6667, 0.4266], ["Ga", 0.8333, 1.0, 0.4266], ["Ga", 0.6667, 0.1667, 0.4266], ["Ga", 0.8333, 0.5, 0.4266], ["Ga", 0.0, 0.8333, 0.4266], ["Ga", 1.0, 0.3333, 0.4266], ["N", 0.0, 0.5, 0.4131], ["N", 0.1667, 0.8333, 0.4131], ["N", 0.0, 0.0, 0.4131], ["N", 0.1667, 0.3333, 0.4131], ["N", 0.3333, 0.6667, 0.4131], ["N", 0.3333, 0.1667, 0.4131], ["N", 0.5, 0.5, 0.4131], ["N", 0.6667, 0.8333, 0.4131], ["N", 0.5, 0.0, 0.4131], ["N", 0.6667, 0.3333, 0.4131], ["N", 0.8333, 0.6667, 0.4131], ["N", 0.8333, 0.1667, 0.4131], ["Ga", 0.0, 0.5, 0.3719], ["Ga", 0.1667, 0.8333, 0.3719], ["Ga", 0.0, 0.0, 0.3719], ["Ga", 0.1667, 0.3333, 0.3719], ["Ga", 0.3333, 0.6667, 0.3719], ["Ga", 0.3333, 0.1667, 0.3719], ["Ga", 0.5, 0.5, 0.3719], ["Ga", 0.6667, 0.8333, 0.3719], ["Ga", 0.5, 0.0, 0.3719], ["Ga", 0.6667, 0.3333, 0.3719], ["Ga", 0.8333, 0.6667, 0.3719], ["Ga", 0.8333, 0.1667, 0.3719], ["N", 0.1667, 0.6667, 0.3585], ["N", 0.3333, 1.0, 0.3585], ["N", 0.1667, 0.1667, 0.3585], ["N", 0.3333, 0.5, 0.3585], ["N", 0.5, 0.8333, 0.3585], ["N", 0.5, 0.3333, 0.3585], ["N", 0.6667, 0.6667, 0.3585], ["N", 0.8333, 1.0, 0.3585], ["N", 0.6667, 0.1667, 0.3585], ["N", 0.8333, 0.5, 0.3585], ["N", 0.0, 0.8333, 0.3585], ["N", 1.0, 0.3333, 0.3585], ["H", 0.3333, 1.0, 0.337], ["H", 0.1667, 0.1667, 0.337], ["H", 0.3333, 0.5, 0.337], ["H", 0.5, 0.8333, 0.337], ["H", 0.6667, 0.6667, 0.337], ["H", 0.6667, 0.1667, 0.337], ["H", 0.8333, 0.5, 0.337], ["H", 0.0, 0.8333, 0.337], ["H", 1.0, 0.3333, 0.337], ["Ga", 0.0007, 0.4924, 0.9998], ["Ga", 0.1743, 0.8272, 0.0011], ["Ga", 0.0018, 0.9984, 0.0011], ["Ga", 0.167, 0.3322, 0.9993], ["Ga", 0.3272, 0.6543, 0.0027], ["Ga", 0.3284, 0.1599, 0.9983], ["Ga", 0.4995, 0.4991, 0.9967], ["Ga", 0.6619, 0.829, 0.9995], ["Ga", 0.4972, 0.9996, 0.9984], ["Ga", 0.663, 0.3326, 0.9999], ["Ga", 0.8408, 0.6663, 0.0019], ["Ga", 0.8297, 0.166, 0.0028], ["N", 0.1612, 0.6584, 0.0151], ["N", 0.3341, 0.9993, 0.0137], ["N", 0.1675, 0.1656, 0.0137], ["N", 0.3371, 0.4911, 0.0144], ["N", 0.496, 0.8305, 0.0123], ["N", 0.4955, 0.3317, 0.0119], ["N", 0.6679, 0.6637, 0.0117], ["N", 0.8294, 0.9958, 0.0132], ["N", 0.6616, 0.1651, 0.0142], ["N", 0.8333, 0.4953, 0.0136], ["N", 0.0071, 0.8325, 0.0141], ["N", 0.0011, 0.3296, 0.0143], ["Ga", 0.1651, 0.6656, 0.0554], ["Ga", 0.3339, 0.0007, 0.0545], ["Ga", 0.1676, 0.1672, 0.0544], ["Ga", 0.334, 0.4976, 0.0549], ["Ga", 0.4996, 0.834, 0.0542], ["Ga", 0.4986, 0.3334, 0.0536], ["Ga", 0.6658, 0.6654, 0.054], ["Ga", 0.8328, 0.9992, 0.0546], ["Ga", 0.6651, 0.1665, 0.0548], ["Ga", 0.8335, 0.4988, 0.0546], ["Ga", 0.0017, 0.8336, 0.055], ["Ga", 0.0011, 0.3336, 0.055], ["N", 0.0, 0.5, 0.0681], ["N", 0.1667, 0.8333, 0.0681], ["N", 0.0, 0.0, 0.0681], ["N", 0.1667, 0.3333, 0.0681], ["N", 0.3333, 0.6667, 0.0681], ["N", 0.3333, 0.1667, 0.0681], ["N", 0.5, 0.5, 0.0681], ["N", 0.6667, 0.8333, 0.0681], ["N", 0.5, 0.0, 0.0681], ["N", 0.6667, 0.3333, 0.0681], ["N", 0.8333, 0.6667, 0.0681], ["N", 0.8333, 0.1667, 0.0681], ["Ga", 0.0, 0.5, 0.1093], ["Ga", 0.1667, 0.8333, 0.1093], ["Ga", 0.0, 0.0, 0.1093], ["Ga", 0.1667, 0.3333, 0.1093], ["Ga", 0.3333, 0.6667, 0.1093], ["Ga", 0.3333, 0.1667, 0.1093], ["Ga", 0.5, 0.5, 0.1093], ["Ga", 0.6667, 0.8333, 0.1093], ["Ga", 0.5, 0.0, 0.1093], ["Ga", 0.6667, 0.3333, 0.1093], ["Ga", 0.8333, 0.6667, 0.1093], ["Ga", 0.8333, 0.1667, 0.1093], ["N", 0.1667, 0.6667, 0.1228], ["N", 0.3333, 1.0, 0.1228], ["N", 0.1667, 0.1667, 0.1228], ["N", 0.3333, 0.5, 0.1228], ["N", 0.5, 0.8333, 0.1228], ["N", 0.5, 0.3333, 0.1228], ["N", 0.6667, 0.6667, 0.1228], ["N", 0.8333, 1.0, 0.1228], ["N", 0.6667, 0.1667, 0.1228], ["N", 0.8333, 0.5, 0.1228], ["N", 0.0, 0.8333, 0.1228], ["N", 1.0, 0.3333, 0.1228], ["Ga", 0.1667, 0.6667, 0.164], ["Ga", 0.3333, 1.0, 0.164], ["Ga", 0.1667, 0.1667, 0.164], ["Ga", 0.3333, 0.5, 0.164], ["Ga", 0.5, 0.8333, 0.164], ["Ga", 0.5, 0.3333, 0.164], ["Ga", 0.6667, 0.6667, 0.164], ["Ga", 0.8333, 1.0, 0.164], ["Ga", 0.6667, 0.1667, 0.164], ["Ga", 0.8333, 0.5, 0.164], ["Ga", 0.0, 0.8333, 0.164], ["Ga", 1.0, 0.3333, 0.164], ["N", 0.0, 0.5, 0.1775], ["N", 0.1667, 0.8333, 0.1775], ["N", 0.0, 0.0, 0.1775], ["N", 0.1667, 0.3333, 0.1775], ["N", 0.3333, 0.6667, 0.1775], ["N", 0.3333, 0.1667, 0.1775], ["N", 0.5, 0.5, 0.1775], ["N", 0.6667, 0.8333, 0.1775], ["N", 0.5, 0.0, 0.1775], ["N", 0.6667, 0.3333, 0.1775], ["N", 0.8333, 0.6667, 0.1775], ["N", 0.8333, 0.1667, 0.1775], ["Ga", 0.0, 0.5, 0.2187], ["Ga", 0.1667, 0.8333, 0.2187], ["Ga", 0.0, 0.0, 0.2187], ["Ga", 0.1667, 0.3333, 0.2187], ["Ga", 0.3333, 0.6667, 0.2187], ["Ga", 0.3333, 0.1667, 0.2187], ["Ga", 0.5, 0.5, 0.2187], ["Ga", 0.6667, 0.8333, 0.2187], ["Ga", 0.5, 0.0, 0.2187], ["Ga", 0.6667, 0.3333, 0.2187], ["Ga", 0.8333, 0.6667, 0.2187], ["Ga", 0.8333, 0.1667, 0.2187], ["N", 0.1667, 0.6667, 0.2322], ["N", 0.3333, 1.0, 0.2322], ["N", 0.1667, 0.1667, 0.2322], ["N", 0.3333, 0.5, 0.2322], ["N", 0.5, 0.8333, 0.2322], ["N", 0.5, 0.3333, 0.2322], ["N", 0.6667, 0.6667, 0.2322], ["N", 0.8333, 1.0, 0.2322], ["N", 0.6667, 0.1667, 0.2322], ["N", 0.8333, 0.5, 0.2322], ["N", 0.0, 0.8333, 0.2322], ["N", 1.0, 0.3333, 0.2322], ["H", 0.3333, 1.0, 0.2536], ["H", 0.1667, 0.1667, 0.2536], ["H", 0.3333, 0.5, 0.2536], ["H", 0.5, 0.8333, 0.2536], ["H", 0.6667, 0.6667, 0.2536], ["H", 0.6667, 0.1667, 0.2536], ["H", 0.8333, 0.5, 0.2536], ["H", 0.0, 0.8333, 0.2536], ["H", 1.0, 0.3333, 0.2536], ["Al", 0.972, 0.8249, 0.9433], ["O", 0.1546, 0.9987, 0.6799], ["N", 0.3375, 0.4467, 0.8711], ["O", 0.8328, 0.8079, 0.923], ["O", 0.3849, 0.7102, 0.6287], ["Ga", 0.8267, 0.9507, 0.9436], ["N", 0.3301, 0.5435, 0.6819], ["O", 0.0266, 0.9831, 0.6315], ["N", 0.9294, 0.4234, 0.7687], ["O", 0.494, 0.3741, 0.7895], ["Ga", 0.0406, 0.712, 0.8949], ["Al", 0.8049, 0.3601, 0.7357], ["Ga", 0.0227, 0.3302, 0.7871], ["O", 0.4755, 0.5045, 0.7416], ["O", 0.5915, 0.428, 0.8632], ["N", 0.154, 0.3522, 0.6304], ["O", 0.8376, 0.1695, 0.6323], ["O", 0.4539, 0.6718, 0.7885], ["Ga", 0.31, 0.9791, 0.9395], ["O", 0.3697, 0.2193, 0.8407], ["Ga", 0.8006, 0.8013, 0.8849], ["N", 0.0274, 0.6937, 0.8124], ["O", 0.166, 0.6637, 0.9146], ["O", 0.6546, 0.8224, 0.9596], ["Ga", 0.6946, 0.8112, 0.6997], ["O", 0.6242, 0.3457, 0.6299], ["O", 0.7852, 0.7269, 0.719], ["Ga", 0.8378, 0.4959, 0.9475], ["O", 0.484, 0.0435, 0.7357], ["O", 0.1932, 0.5865, 0.7223], ["Al", 0.4791, 0.185, 0.7198], ["Ga", 0.3721, 0.857, 0.6479], ["O", 0.8056, 0.0355, 0.7411], ["Ga", 0.1602, 0.4301, 0.6999], ["Ga", 0.6283, 0.0156, 0.7306], ["N", 0.6609, 0.343, 0.9588], ["Ga", 0.9092, 0.7693, 0.7481], ["N", 0.8967, 0.7166, 0.8686], ["O", 0.4588, 0.2499, 0.9052], ["Ga", 0.2133, 0.8153, 0.797], ["O", 0.0997, 0.9934, 0.8348], ["Ga", 0.3963, 0.3148, 0.8746], ["O", 0.169, 0.7285, 0.8669], ["O", 0.9346, 0.1353, 0.7996], ["O", 0.9756, 0.4568, 0.9606], ["Ga", 0.1868, 0.3908, 0.8483], ["Al", 0.9943, 0.1504, 0.8912], ["Ga", 0.1867, 0.0008, 0.7521], ["Al", 0.0815, 0.6137, 0.7444], ["N", 0.9692, 0.738, 0.6767], ["O", 0.8736, 0.5275, 0.91], ["O", 0.4719, 0.1706, 0.6833], ["Ga", 0.5377, 0.6749, 0.9326], ["O", 0.579, 0.6272, 0.8327], ["Al", 0.5525, 0.7276, 0.6443], ["O", 0.7051, 0.7976, 0.7732], ["O", 0.7926, 0.5994, 0.7668], ["Ga", 0.5016, 0.9348, 0.8402], ["N", 0.8433, 0.991, 0.6823], ["O", 0.1093, 0.8673, 0.9208], ["Ga", 0.8779, 0.5332, 0.7922], ["N", 0.1844, 0.8352, 0.6313], ["Ga", 0.6004, 0.459, 0.7591], ["N", 0.1471, 0.4892, 0.8215], ["Ga", 0.5344, 0.6928, 0.7531], ["Ga", 0.9633, 0.8039, 0.8319], ["O", 0.697, 0.868, 0.6248], ["Ga", 0.9518, 0.0478, 0.8344], ["Ga", 0.5245, 0.1296, 0.8907], ["O", 0.8846, 0.1012, 0.9223], ["O", 0.0069, 0.3351, 0.9044], ["O", 0.5089, 0.0402, 0.9596], ["O", 0.2952, 0.8156, 0.6846], ["Al", 0.6355, 0.7722, 0.8089], ["O", 0.772, 0.2077, 0.7167], ["Ga", 0.9551, 0.9115, 0.6694], ["Al", 0.9928, 0.3376, 0.6444], ["O", 0.0392, 0.2181, 0.8554], ["O", 0.3344, 0.9236, 0.8268], ["N", 0.504, 0.5386, 0.6303], ["Ga", 0.9998, 0.6705, 0.6425], ["Ga", 0.1427, 0.8342, 0.6972], ["O", 0.9903, 0.3251, 0.6811], ["Ga", 0.4877, 0.3212, 0.9427], ["O", 0.1222, 0.2828, 0.9614], ["N", 0.9977, 0.9819, 0.9619], ["Ga", 0.822, 0.5977, 0.6982], ["N", 0.2061, 0.389, 0.7752], ["Al", 0.2579, 0.6846, 0.9449], ["O", 0.6075, 0.6887, 0.8954], ["Al", 0.2724, 0.5638, 0.7898], ["Ga", 0.4814, 0.6297, 0.8648], ["Ga", 0.8573, 0.9857, 0.774], ["O", 0.6998, 0.2192, 0.9107], ["O", 0.246, 0.9958, 0.7877], ["O", 0.6297, 0.3364, 0.7369], ["O", 0.6634, 0.7014, 0.6681], ["Ga", 0.2775, 0.3299, 0.7469], ["O", 0.3835, 0.9559, 0.9054], ["Ga", 0.9172, 0.1598, 0.7082], ["Al", 0.6572, 0.5353, 0.6483], ["O", 0.8388, 0.8628, 0.8187], ["Al", 0.3199, 0.77, 0.8922], ["O", 0.9151, 0.5306, 0.7213], ["O", 0.2416, 0.8218, 0.9642], ["O", 0.3175, 0.1798, 0.7375], ["O", 0.3355, 0.1549, 0.6301], ["Al", 0.2772, 0.0564, 0.8244], ["N", 0.3207, 0.1517, 0.9569], ["O", 0.2715, 0.5777, 0.9685], ["O", 0.2138, 0.6793, 0.7745], ["O", 0.4312, 0.7708, 0.8648], ["O", 0.9886, 0.4955, 0.6311], ["O", 0.6225, 0.9152, 0.8191], ["Al", 0.7369, 0.0005, 0.6508], ["O", 0.4104, 0.7306, 0.9236], ["O", 0.9975, 0.9542, 0.7604], ["N", 0.5439, 0.8072, 0.722], ["Ga", 0.8688, 0.3677, 0.8936], ["O", 0.4954, 0.0363, 0.6307], ["O", 0.7464, 0.4904, 0.8199], ["O", 0.8926, 0.6693, 0.9638], ["O", 0.9034, 0.4515, 0.859], ["Al", 0.1903, 0.0036, 0.6433], ["Al", 0.5003, 0.1924, 0.6477], ["O", 0.6805, 0.4674, 0.6792], ["O", 0.8223, 0.6375, 0.6276], ["O", 0.1508, 0.1709, 0.9057], ["Ga", 0.5534, 0.4351, 0.8241], ["Ga", 0.0763, 0.5916, 0.8399], ["O", 0.1124, 0.2678, 0.7208], ["Ga", 0.1514, 0.1444, 0.9429], ["O", 0.8769, 0.983, 0.8724], ["O", 0.5761, 0.1032, 0.8575], ["Ga", 0.9789, 0.2906, 0.9428], ["Ga", 0.3224, 0.4686, 0.6469], ["O", 0.808, 0.1786, 0.9642], ["O", 0.5601, 0.8823, 0.6643], ["Ga", 0.3665, 0.7075, 0.7018], ["Al", 0.6664, 0.1812, 0.9474], ["O", 0.5045, 0.5023, 0.9544], ["Ga", 0.781, 0.526, 0.8582], ["N", 0.101, 0.8059, 0.7371]]}, "definitions": "The barrier for holes is the channel's valence edge less the insulator's, and that for electrons is the insulator's conduction edge less the channel's. By our own rule, the glass's valence edge passes over one filled level for every 20 anions, which in oxides usually puts it 0.2 to 0.7 eV under the highest, and with nitrogen can put it further. Its conduction edge passes over up to as many empty levels that are spread over fewer than ten atoms.", "run_times": ["r²SCAN and HSE06 on the channel's crystal (4 atoms): 11 s on 16 vCPUs (Intel Xeon).", "melt, quench and vibrations of the glass with PET-MAD, 6 runs (125 atoms): 2,813 to 3,602 s each on 4 vCPUs (AMD EPYC).", "r²SCAN relaxation of the glass in the DFT code, 6 runs (125 atoms): 126 to 528 s each on 16 vCPUs (AMD EPYC, Intel Xeon).", "levels of the glass in the DFT code, once with HSE06 and twice with dielectric-dependent PBE0, 6 runs (125 atoms): 304 to 1,065 s each on 16 vCPUs (AMD EPYC, Intel Xeon).", "melt and quench of the insulator on the channel with PET-MAD, 10 runs (311 atoms): 1,189 to 2,128 s each on 16 vCPUs (AMD EPYC).", "r²SCAN relaxation of the stack in the DFT code, 10 runs (401 atoms): 389 to 1,259 s each on 16 vCPUs (AMD EPYC, Intel Xeon)."]}